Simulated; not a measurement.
{"film": "amorphous In–Ga–Zn oxide (In:Ga:Zn = 2:1:2)", "defect": "one added H", "method": "Plane-wave PAW DFT in VASP 6.6.1, with the potentials In_d, Ga_d_GW, Zn, O and H, at 450 eV, in a periodic amorphous cell of about 72 metal atoms, made self-consistent at the one k-point (¼, ¼, ¼). Each run begins with a rough one in PBEsol, which in a charged cell gives a BRMIX warning, as it starts from neutral atoms. Every run is a single point at a structure that r²SCAN relaxed in our DFT code, in a cell that a learned potential had quenched. A defect's structure is a minimum from a search about one site. It needn't be the lowest there, nor its charge the stable one. The cell has one defect for about 100 O, and a uniform background cancels any charge. Its O are matched to the perfect film's by the least movement, which also names any vacant site, and a distance from the defect is from the nearest of that site and its H. r²SCAN and LAK are meta-GGAs, and HSE06 is a screened hybrid. A quadrupole coupling, as NMR sees it, is C_Q = eQV_zz/h, where V_zz is the largest principal value in size of the electric field gradient at the nucleus, with the atoms at rest and no spin. η is that tensor's asymmetry, from 0 to 1, and near 1 the sign of C_Q means little. Q is 2.85783 for ²H, −25.58 for ¹⁷O, 772 for ¹¹⁵In, 107 for ⁷¹Ga and 122 for ⁶⁷Zn, in mb (Pyykkö, Mol. Phys. 116, 1328, 2018), the last good to 8%. The cores are frozen, so their polarisation is left out. The atoms described are any H, any hydroxyl's O, the nearest metal to any H on metal and, where electrons are trapped, the nearby metal or pair of metals whose spheres gain most s electrons in r²SCAN. Beside an H, those must also match the metals that hold the electrons in our DFT code. If that leaves no O or no metal, the most changed one is added, which is that within 4 Å whose 1s level the defect moves most, up or down. In, Ga and Zn count as bonded to O within 2.65, 2.35 and 2.5 Å, and to H within 2.45, 2.2 and 2.25, and H to O within 1.3.", "film's_making": "The film is modelled by 7 cubic, periodic and stoichiometric cells of 161 atoms, with no surface and no hydrogen of their own. A learned potential cooled each from a melt, at 10 K/ps from 1,900 to 700 K, at no pressure. 1 more of this film's cells was dropped for beginning to crystallise. r²SCAN relaxed the cells to zero pressure, though a cube keeps a shear stress of about 1 GPa, and aged them: it put a vacancy (neutral, and +2) or a proton at each O, or a hydride beside each metal atom, relaxed, undid that and relaxed again, and kept any form that was over 0.04 eV lower with no O–O or metal–metal bond. A wider search can still find lower ones. A sputtered or ALD film isn't made so, and its structure may differ.", "known_errors": "Against PySCF's r²SCAN with all electrons in 11 small molecules, the gradients at In, Ga and Zn were on average 10 to 12% too small with the usual potentials, and 2 to 4% with semicore ones, which free the next s and p shells. With either they were about 4% too small at O, and 3% too large at H. In four cells of amorphous InGaZnO₄, semicore potentials raised In's by 10%, Ga's by 9% and Zn's by 4%. No value here is corrected for that. In five defects' cells with the usual potentials, a cutoff of 600 eV or four k-points moved an element's in r²SCAN by under 1% on average. No larger cell was tried, and no second code has repeated a film.", "lab_check": "Against seven measured couplings of Zn, Ga and O in crystalline oxides and hydroxides, r²SCAN's median miss was 20%, which misses our bar of 15%, LAK's 20% and HSE06's 18%. r²SCAN's were 20 to 26% too small at three Ga, 43% at the one Zn, and up to 17% too large at three O. With semicore potentials, which we tried afterwards, its median miss was 18%. We found none at In or H, or in a film.", "series": "Quadrupole couplings: added H atoms in amorphous In–Ga–Zn oxide (In:Ga:Zn = 2:1:2)", "cell": {"name": "cell 5, site 114", "atoms_with_no_defect": "In28 Ga14 Zn28 O91", "side_Å": 12.76, "film's_density_g/cm³": 6.03}, "charge": "−1", "hydrogen_is": "H on metal", "atoms_within_4_Å_of_the_defect_or_described_below,_by_their_numbers_in_this_cell,_xyz_in_Å": "H 161: 0.00 0.00 0.00; Ga 28: 1.18 0.88 -0.49; Ga 33: -0.98 0.25 1.64; O 114: -1.07 -1.53 1.22; O 125: -1.02 2.05 1.05; O 111: 2.53 0.28 0.77; O 71: -0.49 1.74 -1.95; O 90: 1.86 0.20 -2.04; O 147: 0.29 -0.08 2.98; O 83: -1.54 -1.20 -2.28; Zn 46: -2.20 -2.11 -0.21; O 86: 0.83 -2.68 -1.36; In 26: 0.54 -1.23 -2.82; O 91: 1.71 2.66 0.12; O 108: -3.21 0.62 -0.41; Ga 37: 2.64 -1.29 1.64; Zn 67: -1.10 3.13 -0.72; In 5: -2.35 0.80 -2.41; Zn 50: 0.30 -3.44 0.34; O 123: 1.48 -2.69 1.73; Zn 53: 0.55 3.14 1.69; O 154: -2.61 0.48 2.64; In 17: -0.14 -2.23 3.18", "about_this_form": ["This form came from a search for H on metal, which usually isn't the lowest at this charge: in r²SCAN a hydroxyl beside a metal–metal bond is often lower.", "The film doesn't go back once this defect is undone, so its changes include a lasting rearrangement."], "nuclei": [{"nucleus": "²H of atom 161", "is": "an H on metal", "neighbours_(and_how_many_O_each_metal_has)": "Ga at 1.55 Å (3 O), Ga at 1.92 Å (4 O); nearest O at 2.23 and 2.52 Å", "C_Q_MHz": {"r²SCAN": 0.083, "LAK": 0.086, "HSE06": 0.084}, "η": {"r²SCAN": 0.25, "LAK": 0.24, "HSE06": 0.26}}, {"nucleus": "¹⁷O of atom 91", "is": "the most changed O within 4 Å", "neighbours_(and_how_many_O_each_metal_has)": "Ga at 1.93 Å (4 O), Ga at 1.95 Å (3 O), Zn at 2.01 Å (4 O), In at 2.55 Å (6 O)", "from_the_defect_Å": 3.16, "in_the_perfect_film": "Ga at 1.87 Å (4 O), Zn at 1.89 Å (4 O), In at 2.12 Å (6 O)", "moved_from_there_Å": 0.64, "in_the_perfect_film_in_r²SCAN": {"C_Q_MHz": 5.52, "η": 0.82}, "C_Q_MHz": {"r²SCAN": 4.67, "LAK": 4.57, "HSE06": 4.7}, "η": {"r²SCAN": 0.18, "LAK": 0.14, "HSE06": 0.18}}, {"nucleus": "⁷¹Ga of atom 28", "is": "the nearest metal to an H on metal", "neighbours": "O at 1.83, 1.94 and 1.95 Å; H at 1.55 Å; nearest metal Ga at 3.09 Å", "from_the_defect_Å": 1.55, "in_the_perfect_film": "O at 1.84, 1.86, 1.87 and 1.90 Å; nearest metal Ga at 2.88 Å", "moved_from_there_Å": 1.59, "in_the_perfect_film_in_r²SCAN": {"C_Q_MHz": 23.3, "η": 0.4}, "C_Q_MHz": {"r²SCAN": 22.7, "LAK": 23.0, "HSE06": 23.5}, "η": {"r²SCAN": 0.89, "LAK": 0.89, "HSE06": 0.88}}], "other_atoms_within_4_Å": {"columns": "the atom (and its neighbours), its distance from the defect in Å, C_Q in MHz in the perfect film in r²SCAN, the same here in r²SCAN, LAK and HSE06, and η here in r²SCAN", "rows": ["Ga 33 (4 O and 1 H, was 4 O) 1.92 15.8 -20.8 -21.1 -22.0 0.12", "O 114 (InGaZn, was Ga2Zn) 2.23 5.56 5.21 5.02 5.38 0.23", "O 125 (InGaZn2) 2.52 4.11 4.13 3.93 4.24 0.67", "O 111 (InGa2) 2.66 5.31 4.91 4.51 5.17 0.45", "O 71 (In2Zn) 2.66 4.34 2.48 2.40 2.55 0.79", "O 90 (In2Ga) 2.77 5.93 6.33 5.92 6.59 0.19", "O 147 (InGa2) 2.99 5.51 4.69 4.44 4.83 0.34", "O 83 (In3Zn) 3.00 -2.66 2.45 2.21 2.66 0.96", "Zn 46 (5 O) 3.06 16.9 -27.7 -28.3 -28.7 0.22", "O 86 (In2Zn, was In2GaZn) 3.11 -2.98 4.72 4.28 5.03 0.40", "In 26 (5 O) 3.13 -309 168 166 175 0.19", "O 108 (In3) 3.30 3.98 3.86 3.57 4.14 0.25", "Ga 37 (4 O) 3.36 -11.3 -19.1 -19.1 -20.0 0.18", "Zn 67 (4 O) 3.40 29.9 34.5 35.2 34.8 0.20", "In 5 (6 O) 3.46 -145 81 80 86 0.65", "Zn 50 (4 O, was 5 O) 3.47 19.2 23.6 24.1 24.0 0.67", "O 123 (In2GaZn) 3.52 2.83 2.54 2.35 2.71 0.88", "Zn 53 (4 O) 3.61 -15.7 16.9 17.3 17.2 0.55", "O 154 (InGaZn2) 3.75 -2.32 -2.12 -2.02 -2.24 0.38", "In 17 (6 O, was 5 O) 3.89 126 -144 -144 -152 0.64"]}, "run_times": ["r²SCAN ground state, with core levels and field gradients, in VASP, 2 runs (161 to 162 atoms): 564 to 581 s each on 16 vCPUs (AMD EPYC, Intel Xeon).", "LAK ground state, with core levels and field gradients, in VASP (162 atoms): 805 s on 16 vCPUs (Intel Xeon).", "HSE06 ground state, with core levels and field gradients, in VASP (162 atoms): 2,535 s on 16 vCPUs (Intel Xeon)."]}